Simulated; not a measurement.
{"title": "The resistivity that dilute P adds to Cu", "method": "Plane-wave PAW DFT in our DFT code, at 570 eV with a Fermi–Dirac smearing of 0.1 eV. In a small cell of 64 sites, r²SCAN relaxed each defect from one or more shaken starts with no symmetry, and the lowest end was searched for lower electronic and magnetic states in each functional but LAK, which is run without spin, and only where r²SCAN finds no moment. A moment that gains under 0.01 eV is dropped. That form, and up to two within 0.2 eV of it, were then relaxed with their symmetry held in a large cell of 216 sites at the crystal's own lattice, which chose between them. The resistivity is that of a lone defect in the infinite metal, to all orders in the large cell's self-consistent potential (on 3×3×3 k-points), and is averaged over its equivalent sites and orientations. One at.% is one defect for each 100 of the crystal's atoms. PBEsol, RPBE and LAK take the same structure, scaled to their own volume of the crystal. It's the cold, dilute limit, with no phonons, clusters or Kondo effect, and with no spin–orbit coupling unless that is named.", "our tests": "In our r²SCAN tests on about ten symmetric defects in six good metals, a denser mesh or a smearing of 0.04 eV changed the resistivity by at most 2%, and a cell of half the size by at most 4% (or 5% for one very weak scatterer). On 28 impurities' places, about twice as many fresh starts of the same kinds found nothing lower by more than about 0.01 eV, but other kinds of start often did. The functionals' spread is no bound on the error. Every guest between the sites also had a separate search, which began with it in a host atom's place. That found a lower form for about one in twelve, all in compounds, and their records give that form or tell of it. About half of all the guests between the sites also had a wider search in VASP, which led to a form lower than ours for about 4% of them, so some of the rest probably have one too. Where H, B, C, N, O, F, P, S, Cl or Ar stands for a host atom, it was also searched from farther off that site. That found a lower form or pair at about one site in five, as their records say. Other guests had that search only in a few roomy hosts. About 600 of the searched sites also had a wider search in VASP, which led to a still lower form or pair at about 4% of them, so some of the rest probably have one too.", "lab check": "This method passed its lab check on elemental metals. The main method differed from the measured residual resistivities of 67 solutes and vacancies, in 12 elemental metals, by 30% on average, where our limit for passing is 35%. The 6 vacancies were off by a factor of 1.6 on average (5 too high), and the 12 solutes in cobalt by a factor of 1.6 on average (11 too low). The worst was a magnetic solute, too low by a factor of 4.9 in r²SCAN, but within a quarter in three other functionals. The main method differed from 6 less certain values, among them Ru's only two, by a factor of 2.3 on average. We found no measurement for Rh, Ir or a compound.", "host": {"formula": "Cu", "structure": "fcc", "space group": "Fm-3m (225)", "a, b and c in r²SCAN, Å": [3.576, 3.576, 3.576]}, "defects": [{"defect": "P between the sites", "the added resistivity in the dilute limit, in µΩ·cm per at.%, as a mean over directions": {"r²SCAN": 9.39, "PBEsol": 9.13, "RPBE": 9.36, "LAK": 9.81}, "the methods' range, as % of their mean": 7, "that resistivity from the small cell, in r²SCAN": {"relaxed": 9.13}, "the relaxed defect, in r²SCAN": {"nearest atoms' distances from it, Å (and those of their sites in the perfect crystal)": ["1 Cu at 2.06 (1.23)", "4 Cu at 2.15 (1.87)", "1 Cu at 2.36 (2.35)"], "largest move of a host atom, Å": 0.84, "swelling of the crystal at a fixed number of sites, Å³, from the stress": 22.5, "Bader charge, e": -0.44}, "search": {"starts": 3, "of which ended in this form": 3}, "doubts": ["Some of these results are doubtful; see the notes after them."], "notes_on_the_results": {"doubts": ["A host atom has moved 0.84 Å from its site, so the name says only how the defect began, and the method is less reliable for it.", "Its r²SCAN energy of formation is about 0.5 eV lower than in the small cell, and so may not have converged."]}}, {"defect": "P on the Cu site", "the added resistivity in the dilute limit, in µΩ·cm per at.%, as a mean over directions": {"r²SCAN": 6.75, "PBEsol": 6.52, "RPBE": 6.95, "LAK": 7.21}, "the methods' range, as % of their mean": 10, "that resistivity from the small cell, in r²SCAN": {"relaxed": 6.67, "with the host's atoms left on their sites": 6.61}, "the relaxed defect, in r²SCAN": {"nearest atoms' distances from it, Å (and those of their sites in the perfect crystal)": ["12 Cu at 2.53 (2.53)"], "largest move of a host atom, Å": 0.03, "swelling of the crystal at a fixed number of sites, Å³, from the stress": 0.7, "Bader charge, e": -0.57}, "search": {"starts": 2, "of which ended in this form": 2}}], "where it sits": {"about": "Each place's energy over the lowest one's, in eV, with any host atom that it replaces returned to the crystal. Vibrations are left out, and this doesn't say how much dissolves.", "between the sites": {"r²SCAN": 2.27, "PBEsol": 2.39, "RPBE": 1.84}, "on the Cu site": {"r²SCAN": 0.0, "PBEsol": 0.0, "RPBE": 0.0}}, "series": ["The resistivity of P between the sites in conductors for wiring", "The resistivity of foreign atoms between the sites of Cu", "The resistivity of P in place of an atom in conductors for wiring", "The resistivity of foreign atoms on the Cu site of Cu"], "structures, in r²SCAN": {"crystal": {"primitive vectors, Å": [[0.0, 1.7879, 1.7879], [1.7879, 0.0, 1.7879], [1.7879, 1.7879, 0.0]], "atoms, Å": ["Cu 0 0 0"], "supercell, in primitive vectors": [[6, 0, 0], [0, 6, 0], [0, 0, 6]]}, "P between the sites": {"place in the crystal, Å": [1.788, 2.349, 1.788], "nearest atoms, from there": ["P 0 0 0", "Cu 0 2.062 0", "Cu 0 -0.682 -2.044", "Cu 2.044 -0.682 0", "Cu -2.044 -0.682 0", "Cu 0 -0.682 2.044", "Cu 0 -2.363 0", "Cu 1.745 1.238 -1.745", "Cu 1.745 1.238 1.745", "Cu -1.745 1.238 -1.745", "Cu -1.745 1.238 1.745", "Cu -1.828 -2.385 -1.828", "Cu 1.828 -2.385 1.828", "Cu -1.828 -2.385 1.828", "Cu 1.828 -2.385 -1.828", "Cu 1.991 3.165 0", "Cu 0 3.165 -1.991", "Cu 0 3.165 1.991", "Cu -1.991 3.165 0", "Cu 3.619 1.245 0", "Cu 0 1.245 -3.619", "Cu 0 1.245 3.619", "Cu -3.619 1.245 0"]}, "P on the Cu site": {"place in the crystal, Å": [0.0, 0.0, 0.0], "nearest atoms, from there": ["P 0 0 0", "Cu 1.788 1.788 0", "Cu -1.788 -1.788 0", "Cu 1.788 0 1.788", "Cu 0 -1.788 1.788", "Cu -1.788 0 -1.788", "Cu 0 1.788 -1.788", "Cu 0 1.788 1.788", "Cu -1.788 0 1.788", "Cu -1.788 1.788 0", "Cu 0 -1.788 -1.788", "Cu 1.788 0 -1.788", "Cu 1.788 -1.788 0", "Cu 0 0 3.606", "Cu 0 3.606 0", "Cu -3.606 0 0", "Cu 3.606 0 0", "Cu 0 -3.606 0", "Cu 0 0 -3.606"]}}, "run_times": ["r²SCAN relaxation of the perfect crystal in our DFT code (1 atoms): 4 s on 8 vCPUs (AMD EPYC).", "r²SCAN relaxations from several starts, without symmetry, in our DFT code, 2 runs (64 to 65 atoms): 479 to 739 s each on 16 vCPUs (AMD EPYC).", "r²SCAN search for lower electronic states in our DFT code, 2 runs (64 to 65 atoms): 347 to 404 s each on 16 vCPUs (AMD EPYC).", "PBEsol stresses of the perfect crystal, for its volume, in our DFT code (1 atoms): 5 s on 8 vCPUs (AMD EPYC).", "PBEsol search for lower electronic states in our DFT code, 2 runs (64 to 65 atoms): 139 to 208 s each on 16 vCPUs (AMD EPYC).", "RPBE stresses of the perfect crystal, for its volume, in our DFT code (1 atoms): 6 s on 8 vCPUs (AMD EPYC).", "RPBE search for lower electronic states in our DFT code, 2 runs (64 to 65 atoms): 205 to 225 s each on 16 vCPUs (AMD EPYC).", "r²SCAN relaxation in our DFT code, 2 runs (216 to 217 atoms): 95 to 416 s each on 16 vCPUs (AMD EPYC).", "r²SCAN residual resistivity in our DFT code, 5 runs (64 to 217 atoms): 37 to 632 s each on 16 vCPUs (AMD EPYC).", "PBEsol residual resistivity in our DFT code, 2 runs (216 to 217 atoms): 191 to 365 s each on 16 vCPUs (AMD EPYC).", "RPBE residual resistivity in our DFT code, 2 runs (216 to 217 atoms): 197 to 302 s each on 16 vCPUs (AMD EPYC).", "LAK stresses of the perfect crystal, for its volume, in our DFT code (1 atoms): 6 s on 8 vCPUs (AMD EPYC).", "LAK residual resistivity in our DFT code, 2 runs (216 to 217 atoms): 323 to 452 s each on 16 vCPUs (AMD EPYC).", "r²SCAN single point on the perfect supercell in our DFT code, 2 runs (64 to 216 atoms): 12 to 19 s each on 16 vCPUs (AMD EPYC).", "PBEsol single point on the perfect supercell in our DFT code (216 atoms): 17 s on 16 vCPUs (AMD EPYC).", "RPBE single point on the perfect supercell in our DFT code (216 atoms): 21 s on 16 vCPUs (AMD EPYC).", "r²SCAN stresses of the perfect crystal, for its volume, in our DFT code (1 atoms): 7 s on 8 vCPUs (AMD EPYC)."]}